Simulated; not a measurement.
{"formula": "ZrNb14W", "space_group": "Cmmm", "property": "Bader charges", "method": {"name": "r²SCAN, with Bader's analysis of the density", "program": "our DFT code", "known_error": "In our tests on over 100 crystals, our DFT code's and VASP's mean charges of an element differed by 0.01 e in the median, and by about 0.3 e at most, in perchlorates, where our DFT code's match a calculation with all the electrons."}, "notes": ["Sites are numbered by element in the order of the structure's list, and are given only where an element's atoms differ by 0.05 e or more.", "A Bader charge is not an oxidation state: in a salt it's usually smaller, and in an alloy it also counts how the atoms share the space.", "Our own script averages the atoms' charges, and gives any maximum of the density on a bond between two like atoms of a non-metal or metalloid to those atoms.", "Electrons between the atoms, as in an electride, count as an atom's unless the density has a maximum there.", "The values leave out spin–orbit coupling."], "values": {"mean_charges_e": {"Zr": 0.85, "Nb": 0.02, "W": -1.12}, "charges_of_unlike_sites_e": {"Nb1": -0.01, "Nb2": -0.01, "Nb3": 0.05, "Nb4": 0.01, "Nb5": 0.0, "Nb6": 0.04}, "mean_basin_volumes_Å3": {"Zr": 15.3, "Nb": 18.0, "W": 22.4}}, "structure": {"cell": {"a": 6.629, "b": 9.37, "c": 9.32}, "sites": [["Zr", "2a", 0, 0, 0], ["Nb", "2c", 0.5, 0, 0.5], ["Nb", "2d", 0, 0, 0.5], ["Nb", "4e", 0.25, 0.25, 0], ["Nb", "4f", 0.25, 0.25, 0.5], ["Nb", "8n", 0, 0.2483, 0.249], ["Nb", "8o", 0.2579, 0, 0.2514], ["W", "2b", 0.5, 0, 0]], "relaxed_in": "r²SCAN", "starting_structure": "a calculated one from the Alexandria database"}, "ground_state": {"method": "r²SCAN", "program": "our DFT code", "energy_above_hull_meV_per_atom": 41, "magnetic_order": "none"}, "run_times": {"this_property": ["Our DFT code, r²SCAN single point with Bader charges (16 atoms, 768 k-points): 27 s on 16 vCPUs (AMD EPYC)."]}}